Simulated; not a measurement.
{"formula": "Li7US6", "space_group": "R3", "property": "effective masses", "method": {"name": "r²SCAN without spin–orbit coupling or phonons, as the bare bands' conductivity masses, averaged over each edge's carriers at 300 K", "program": "The DFT code and BoltzTraP2 26.3.1"}, "notes": ["A carrier's mass is the harmonic mean over directions.", "The distance to the next band is the least at one k-point, among the states within 0.1 eV of the edge.", "The moments are held in their order, which a real crystal may have lost at 300 K. Another order, even of nearly the same energy, can halve or double a heavy mass.", "Values are capped at 50 mₑ. A heavier mass is only rough, and the interpolation's noise can make it far too light.", "In reality an actinide's 5f bands are much changed by spin–orbit coupling and by correlation, which are left out, so the figures for any edge that is made of them are only a rough guide.", "The remaining notes are on the crystal's structure and ground state.", "A partly filled 5f shell has several states in r²SCAN, and a calculation can end in one that is up to 0.1 eV per atom above the lowest, with another gap and another ranking of the magnetic orders.", "The ground state's moments on uranium are the spins alone, without the orbital moments that spin–orbit coupling brings. The real moments on uranium, and their order, may be quite different, or they may vanish.", "r²SCAN puts the filled 5f levels of uranium too high and the empty ones too low, so the real gap may be much wider than r²SCAN's.", "With spin–orbit coupling a gap in r²SCAN is usually too narrow, so it needn't be nearer the real one than the gap without.", "r²SCAN can choose the wrong magnetic order, or give one to a crystal that really has none."], "caution": "Some of these results are doubtful; see the notes after them.", "structure": {"cell": {"a": 6.94, "c": 18.705}, "sites": [["Li", "3a", 0, 0, 0], ["Li", "9b", 0.0056, 0.7092, 0.5549], ["Li", "9b", 0.0081, 0.3685, 0.4581], ["U", "3a", 0, 0, 0.34], ["S", "9b", 0.0324, 0.6759, 0.0887], ["S", "9b", 0.0387, 0.3427, 0.9247]], "relaxed_in": "r²SCAN", "starting_structure": "a calculated one from the Alexandria database"}, "values": {"electron_mass_mₑ": 22, "electron_masses_by_direction_mₑ": {"in the ab plane": 15, "along c": "over 50"}, "electron_density_of_states_mass_mₑ": 16, "effective_density_of_conduction_states_at_300_K_per_cm3": 1.6e+21, "distance_to_the_next_conduction_band_of_its_spin_eV": 0.02, "hole_mass_mₑ": "over 50", "hole_masses_by_direction_mₑ": {"in the ab plane": "over 50", "along c": "over 50"}, "hole_density_of_states_mass_mₑ": 27, "effective_density_of_valence_states_at_300_K_per_cm3": 3.6e+21, "distance_to_the_next_valence_band_of_its_spin_eV": 0.6}, "ground_state": {"method": "r²SCAN", "program": "dft", "energy_above_hull_meV_per_atom": 19, "magnetic_order": "antiferromagnetic"}, "notes_on_the_results": {"notes": ["Electrons: 14.9 mₑ in the ab plane and 280 along c, with a harmonic mean of 21.7. Their density-of-states mass, with all bands and valleys, is 16.1 mₑ. At the edge's own wavevector, the next band of its spin lies 0.06 eV higher. Among the states within 0.1 eV of the edge, that vertical distance falls to about 0.02 eV.", "Holes: 4800 mₑ in the ab plane and over 100000 along c, with a harmonic mean of 7100. Their density-of-states mass, with all bands and valleys, is 27.3 mₑ. At the edge's own wavevector, the next band of its spin lies 0.67 eV lower. Among the states within 0.1 eV of the edge, that vertical distance falls to about 0.60 eV.", "The gap of these bands, 1.56 eV, is well under HSE06's, 2.98, so their edges may be other states than the real ones, or have other shapes.", "The magnetic cell is twice as large as the crystal's primitive cell. That folds the bands, so the next band can be the same one, brought from another wavevector."], "on_the_method": {"known_error": "We have no test on magnets or on bands as narrow as its electrons' and holes', whose masses depend strongly on the functional, and whose real carriers often hop as small polarons."}}, "run_times": {"this_property": ["r²SCAN single point with band energies, 5 runs (28 atoms, 81 k-points, spin-polarised): from 18 s (bands at 1 k-point) to 3.7 min (bands at 320 k-points) on 16 vCPUs, summing to 8.1 min.", "BoltzTraP2, band interpolation and Boltzmann transport (28 atoms, 20 bands, 109 irreducible k-points): 7 s on 4 vCPUs (Intel Xeon).", "Together these used 2.2 vCPU-hours."]}}